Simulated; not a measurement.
{"formula": "VNiPt4", "space_group": "Cmmm", "property": "optical response and colour of a metal", "method": {"name": "r²SCAN", "program": "dft", "known_error": "In our tests on 21 metals, its reflectance near 633 nm missed the measured one by 4 percentage points in the median, but by 19 to 28 in copper, TiN and AuAl₂, and in an earlier test by 38 in VN."}, "notes": ["The spectrum is that of independent particles, without local fields or spin–orbit coupling. The free electrons' damping isn't calculated, but taken as 0.1 eV. The transitions between bands are smeared by 0.1 eV, and their lifetimes, which would smooth peaks and dips, are left out.", "A reflectance is a flat surface's at normal incidence, and the colour is that of its mirror reflection in daylight. They and ε are means over polarisations. The film is free-standing and has that mean ε, and the sunlight is AM1.5G. The sphere is far smaller than the wavelength, and a value for a range is a mean over photon energy.", "These are the figures of the magnetic order that is given, and can change much with that order. The plasma energy and colour can be far off if the moments are false.", "The lowest plasmon is taken as the first energy at which ε₁ rises through zero with an ε₂ under 2, or under 5 if that zero is sharp.", "The remaining notes are on the crystal's structure and ground state.", "r²SCAN can give a metal moments that are too large, or that the real one lacks, and can choose the wrong order."], "structure": {"cell": {"a": 3.854, "b": 11.361, "c": 3.867}, "sites": [["V", "2a", 0, 0, 0], ["Ni", "2c", 0.5, 0, 0.5], ["Pt", "4i", 0, 0.3481, 0], ["Pt", "4j", 0, 0.1571, 0.5]], "relaxed_in": "r²SCAN", "starting_structure": "a guess, made by putting other elements into another crystal's structure, and relaxing or resizing it with learned potentials"}, "values": {"unscreened_plasma_energy_of_free_electrons_eV": 4.39, "least_unscreened_plasma_energy_over_polarisations_eV": 3.2, "polarisation_of_plasmon_and_onset": "along c", "lowest_plasmon_eV": null, "interband_onset_eV": null, "reflectance_percent": {"450 nm": 73, "550 nm": 72, "633 nm": 72, "650 nm": 72}, "permittivity_at_633_nm": {"ε1": -16, "ε2": 45}, "interband_ε2": {"0.5 eV": 98, "0.75 eV": 65, "1 eV": 67, "1.25 eV": 63, "1.5 eV": 58, "2 eV": 43, "3 eV": 16, "5 eV": 7.1}, "plasmonic_quality_−ε1/ε2_at_633_nm": 0.35, "colour_CIELAB": {"L*": 88, "a*": 0, "b*": 0, "C*": 0}, "sunlight_absorbed_by_an_opaque_piece_percent": 29, "daylight_through_a_10_nm_film_percent": 9, "width_of_hyperbolic_range_eV": 0.0, "absorption_of_a_small_sphere_in_water_um2_per_um3": {"400 to 700 nm": 7.8, "700 to 1350 nm": 2.3}, "mean_interband_ε2_from_800_to_2500_nm": 67}, "ground_state": {"method": "r²SCAN", "program": "dft", "energy_above_hull_meV_per_atom": 0, "magnetic_order": "ferromagnetic"}, "notes_on_the_results": {"notes": ["The free electrons' plasma energy is 4.39 eV (4.7 along a, 3.2 along b and 5.1 along c). The plasmon is given for light polarised along c, where the crystal conducts best. That polarisation's ε₁ first rises through zero at 10.87 eV, but with an ε₂ of 2.7 that is too damped to count as a plasmon. With such a loss a zero counts only if its width is under a fifth of its energy, and this one's width is more than that energy. That polarisation has no plasmon up to 24 eV.", "For light polarised along c, the ε₂ of the transitions between bands is already over 1 at 0.3 eV, the lowest energy that is looked at, so no onset is given.", "At 633 nm, depending on the polarisation, it reflects 71% along a, 71% along b and 74% along c, a contrast of 3 points.", "The absorption of a small sphere of it in water has no strong, clear peak between 0.5 and 5 eV, but rises to 74 μm² per μm³ by 5 eV. The sphere's plasmon needs ε₁ near −3.5 and a small ε₂.", "From 0.45 eV to 1.66 eV, ε₁ is negative for one polarisation and positive for another. But to count as hyperbolic it has to be larger in size than ε₂ in both, and no such range is 0.05 eV wide. Within that stretch it comes nearest at 0.71 eV, where ε is −16 + 74i along a, 19 + 64i along b and −22 + 79i along c."]}, "run_times": {"this_property": ["r²SCAN single point with independent-particle optics (6 atoms, 1,280 k-points, 640-point k-mesh for the optics, 110 bands, k·p interpolation between the k-points, spin-polarised): 44 s on 16 vCPUs (AMD EPYC)."]}}